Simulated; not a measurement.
{"formula": "Tl2SnF6", "space_group": "P-3m1", "property": "Seebeck coefficient against doping and temperature", "of": {"carriers": "electrons"}, "method": {"name": "Boltzmann equation at a constant relaxation time, on HSE06's bands with spin–orbit coupling, as our own script fitted them to its levels and r²SCAN's", "program": "Our DFT code and BoltzTraP2 26.3.1", "known_error": "In our only tests with gaps over 1 eV in r²SCAN, on three oxides and TiCoSb, whose gaps reach 2.2 eV, it fell short of all 14 measured coefficients, typically by a third."}, "notes": ["BoltzTraP2 interpolated the bands from 222 k-points that symmetry leaves distinct, and misses further points near the edges by about 2 meV.", "Each mass is that of one parabolic band with as many electrons and the same conductivity or Seebeck coefficient.", "The values without an axis are for grains of all orientations side by side.", "While one sign of carrier conducts, the coefficient depends on how the relaxation time changes with energy, and not on its length. The second set of values has scattering in proportion to the density of states, which in doped crystals missed measurements by more, nearly always falling short, and sometimes had the wrong sign.", "The highest power factor is sought among the dopings of 10¹⁷ to 10²¹ per cm³ that give the coefficient the carriers' own sign, and leave the Fermi level within 0.5 eV of the gap.", "Doping only moves the Fermi level in the static crystal's bands, which is crude at 10²¹ per cm³. Phonon drag and polarons are left out, and whether the crystal can be so doped or so heated isn't calculated.", "The remaining notes are on the crystal's structure and ground state.", "Without spin–orbit coupling, the gap in r²SCAN of a halide of Tl or Pb is typically about 10% too narrow.", "With spin–orbit coupling a gap in r²SCAN is usually too narrow, so it needn't be nearer the real one than the gap without."], "caution": "The crystal's structure or ground state is in some doubt; see the notes after the results.", "values": {"net_doping_per_cm3": [1e+18, 1e+19, 1e+20, 1e+21], "seebeck_coefficient_microvolt_per_K": {"300 K": [-483, -288, -116, -30], "600 K": [-575, -378, -191, -63], "900 K": [-632, -435, -243, -95]}, "seebeck_coefficient_with_scattering_by_density_of_states_microvolt_per_K": {"300 K": [-432, -239, -79, 3], "600 K": [-520, -323, -139, -7], "900 K": [-570, -372, -181, -25]}, "seebeck_coefficient_by_axis_microvolt_per_K": {"a": {"300 K": [-483, -288, -116, -29], "600 K": [-574, -377, -190, -59], "900 K": [-630, -432, -240, -90]}, "c": {"300 K": [-483, -288, -117, -34], "600 K": [-577, -380, -193, -72], "900 K": [-638, -440, -250, -106]}}, "conductivity_over_relaxation_time_1e18_per_ohm_m_s": {"300 K": [0.047, 0.47, 4.6, 35], "600 K": [0.045, 0.44, 4.3, 33], "900 K": [0.041, 0.41, 4.0, 31]}, "conductivity_over_relaxation_time_by_axis_1e18_per_ohm_m_s": {"a": {"300 K": [0.051, 0.51, 4.9, 36], "600 K": [0.048, 0.47, 4.6, 34], "900 K": [0.043, 0.43, 4.2, 32]}, "c": {"300 K": [0.041, 0.41, 3.9, 32], "600 K": [0.039, 0.38, 3.8, 31], "900 K": [0.036, 0.36, 3.5, 29]}}, "fermi_level_above_the_conduction_band_bottom_eV": {"300 K": [-0.08, -0.02, 0.08, 0.33], "600 K": [-0.22, -0.1, 0.04, 0.32], "900 K": [-0.38, -0.2, 0.0, 0.29]}, "conductivity_mass_in_electron_masses": {"300 K": [0.59, 0.6, 0.62, 0.81], "600 K": [0.63, 0.63, 0.65, 0.85], "900 K": [0.69, 0.69, 0.71, 0.91]}, "seebeck_mass_in_electron_masses": {"300 K": [0.92, 0.92, 0.93, 1.0], "600 K": [0.94, 0.94, 0.95, 1.1], "900 K": [0.98, 0.98, 0.99, 1.1]}, "highest_power_factor_over_relaxation_time_1e10_W_per_m_K2_s": {"300 K": 6.2, "600 K": 17, "900 K": 30}, "doping_at_that_power_factor_per_cm3": {"300 K": 7e+19, "600 K": 2e+20, "900 K": 4e+20}, "seebeck_coefficient_at_that_power_factor_microvolt_per_K": {"300 K": -136, "600 K": -137, "900 K": -139}, "gap_of_these_bands_eV": 5.35}, "structure": {"cell": {"a": 6.042, "c": 4.798}, "sites": [["Tl", "2d", "1/3", "2/3", 0.3124], ["Sn", "1a", 0, 0, 0], ["F", "6i", 0.1574, 0.8426, 0.7715]], "relaxed_in": "r²SCAN", "starting_structure": "a calculated one from the Materials Project"}, "ground_state": {"method": "r²SCAN", "program": "our DFT code", "energy_above_hull_meV_per_atom": 0, "magnetic_order": "none"}, "repeats": [{"of": "Boltzmann transport at a constant relaxation time", "report": ["VASP repeated HSE06, without spin–orbit coupling and on a coarser k-mesh, at 42 of the fit's k-points, chiefly those near the carriers' band edges. Its levels near the edges there differ from our DFT code's by up to 4 meV, and the fit was made again with those differences added. What the finer mesh and the coupling do to the bands is still our DFT code's, and is unchecked. The interpolation, the sums and what is assumed of the scattering are the same for both codes.", "The bands then have a gap of 5.35 eV.", "At the same dopings, the Seebeck coefficients in μV/K are −484, −288, −117 and −30 at 300 K; −576, −378, −191 and −63 at 600 K; −633, −435, −244 and −95 at 900 K.", "The doped conductivities over the relaxation time, in 10¹⁸/(Ω m s), are 0.047, 0.47, 4.6 and 35 at 300 K; 0.044, 0.44, 4.3 and 33 at 600 K; 0.041, 0.41, 4.0 and 31 at 900 K."], "run_times": {"this_calculation": ["Our DFT code, HSE06 single point with band energies, 7 runs (9 atoms, 18 k-points, bands at 6 k-points): 8 to 12 s each on 16 vCPUs (AMD EPYC), summing to 70 s.", "BoltzTraP2, band interpolation and Boltzmann transport (9 atoms, 4 bands, 222 irreducible k-points): 4 s on 4 vCPUs (Intel Xeon).", "BoltzTraP2, band interpolation and search for valleys (9 atoms, 4 bands, 222 irreducible k-points): 2 s on 4 vCPUs (Intel Xeon)."]}}], "notes_on_the_results": {"notes": ["The bands are r²SCAN's, corrected by a fit to HSE06's own levels at 46 k-points. Near the edges the fit misses a point that is left out of it by about 6 meV, on average.", "The bands have a gap of 5.35 eV, against a gap of 4.64 eV in r²SCAN with spin–orbit coupling.", "Within 0.3 eV of their bottom, the conduction bands have minima at K (2 valleys). Valleys with a barrier of under 15 meV between them count as one.", "The remaining notes are on the crystal's structure and ground state.", "Learned potentials relaxed some other structures of this formula and put them higher, and DFT didn't calculate them, so one may still be lower."]}, "run_times": {"this_property": ["Our DFT code, r²SCAN+SOC single point with band energies, 4 runs (9 atoms, 80 k-points): from 7 s (bands at 15 k-points) to 20 s (bands at 153 k-points) on 16 vCPUs (AMD EPYC), summing to 47 s.", "Our DFT code, r²SCAN+SOC single point with band energies, 2 runs (9 atoms, 80 k-points): 12 s (bands at 8 k-points) and 18 s (bands at 10 k-points) on 4 vCPUs (Intel Xeon).", "Our DFT code, HSE06+SOC single point with band energies, 2 runs (9 atoms, 36 k-points, light settings): 79 s (bands at 16 k-points) and 89 s (bands at 20 k-points) on 16 vCPUs (AMD EPYC).", "BoltzTraP2, band interpolation and Boltzmann transport (9 atoms, 4 bands, 222 irreducible k-points): 4 s on 4 vCPUs (Intel Xeon).", "BoltzTraP2, band interpolation and search for valleys (9 atoms, 4 bands, 222 irreducible k-points): 3 s on 4 vCPUs (Intel Xeon)."]}}